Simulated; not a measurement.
{"formula": "Ge2SeS", "space_group": "R3m", "property": "electric field gradients and quadrupole couplings", "method": {"name": "r²SCAN+rVV10", "program": "dft", "known_error": "In our tests on 74 crystals, 83 quadrupole couplings of various elements lay typically 10% from the measured ones, and within 25% four times in five, though small ones can be far off."}, "notes": ["The gradients are for atoms at rest. Vzz is the tensor's principal value of largest size. A coupling is the size of eQVzz/h, for the isotope's tabulated quadrupole moment Q (Stone, IAEA, INDC(NDS)-0833, 2021). A site's number counts its element's sites in the structure's order."], "caution": "The crystal's structure or ground state is in some doubt; see the notes after the results.", "values": {"sites": {"Ge1": {"Vzz_1e21_V_per_m2": -8.16, "asymmetry": 0.0, "isotope": "73Ge", "quadrupole_coupling_size_MHz": 38.7, "highest_NQR_line_MHz": 6.45}, "Ge2": {"Vzz_1e21_V_per_m2": -8.28, "asymmetry": 0.0, "isotope": "73Ge", "quadrupole_coupling_size_MHz": 39.2, "highest_NQR_line_MHz": 6.54}, "Se": {"Vzz_1e21_V_per_m2": -3.88, "asymmetry": 0.0}, "S": {"Vzz_1e21_V_per_m2": -4.93, "asymmetry": 0.0, "Vzz_axis": "along c", "isotope": "33S", "quadrupole_coupling_size_MHz": 8.28, "highest_NQR_line_MHz": 4.14}}}, "structure": {"cell": {"a": 3.591, "c": 26.787}, "sites": [["Ge", "3a", 0, 0, 0], ["Ge", "3a", 0, 0, 0.164], ["Se", "3a", 0, 0, 0.5513], ["S", "3a", 0, 0, 0.3819]], "relaxed_in": "r²SCAN+rVV10", "starting_structure": "a calculated one from the Alexandria database"}, "ground_state": {"method": "r²SCAN+rVV10", "program": "dft", "energy_above_hull_meV_per_atom": 96, "magnetic_order": "none"}, "notes_on_the_results": {"notes": ["By Löwdin's projections, S's p orbital along the axis of Vzz holds 1.57 electrons, and the two across it 1.41 each on average. These counts move charge from anions to cations, so they compare only between sites with like neighbours, and to about 0.03 electron. In our tests an imbalance of under 0.2 electron followed the gradient poorly.", "The remaining notes are on the crystal's structure and ground state.", "Another structure of this formula, one from the Materials Project in space group Pmc2_1, lies 65 meV per atom below the crystal.", "In r²SCAN+rVV10, a gap as narrow as this crystal's is often half the real one, or less."]}, "run_times": {"this_property": ["r²SCAN+rVV10 single point with electric field gradients (4 atoms, 432 k-points): 8 s on 4 vCPUs (AMD EPYC).", "r²SCAN+rVV10 single point (4 atoms, 432 k-points): 9 s on 4 vCPUs (AMD EPYC).", "Together these used 68 vCPU-seconds."]}}